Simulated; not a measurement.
{"formula": "C27H34N6RuSi3", "space_group": "R3", "property": "refractive index and optical absorption", "method": {"name": "r²SCAN+rVV10 by independent particles, moved to HSE06's gap, without excitons, local fields, phonons or spin–orbit coupling", "program": "dft", "known_error": "In our tests on three crystals of molecules or rare-gas atoms the refractive index was 6 to 9% too high, partly because their relaxed cells are denser than the measured ones."}, "notes": ["If this gap lies between the filled and the empty d levels of Ru, excitations within that shell can absorb light far below it.", "The onsets rest on HSE06's gap, which is too narrow in such crystals, and leave out excitons, which lower a real edge and so take back much of that error, or reverse it. In our two tests, that gap lay 0.3 and 0.4 eV above the measured edge of absorption.", "Coordinates of k are in the reciprocal axes of the conventional cell.", "The remaining notes are on the crystal's structure and ground state.", "In a crystal of molecules, the gap in r²SCAN+rVV10 was typically 35 to 45% narrower than by G₀W₀ in our tests."], "caution": "Some of these results are doubtful; see the notes after them.", "values": {"refractive_index_at_long_wavelengths": 1.79, "electronic_permittivity": 3.21, "refractive_index_at_589_nm": 1.85, "refractive_index_at_589_nm_by_polarisation": {"across c": 1.84, "along c": 1.86}, "birefringence_at_long_wavelengths": 0.013, "birefringence_at_589_nm": 0.017, "abbe_number": 18, "onset_of_direct_absorption_at_1_per_μm_eV": 3.76, "onset_above_band_gap_eV": 0.01, "onset_of_direct_absorption_at_10_per_μm_eV": 3.79, "direct_absorption_at_589_nm_per_μm": 0, "efficiency_of_an_ideal_solar_cell_0.5_μm_thick_by_direct_absorption_percent": 0.4}, "structure": {"cell": {"a": 15.088, "c": 10.957}, "sites": [["N", "9b", 0.0412, 0.8131, 0], ["N", "9b", 0.0434, 0.1336, 0.1296], ["H", "3a", 0, 0, 0.8639], ["H", "9b", 0.0299, 0.6776, 0.925], ["H", "9b", 0.0926, 0.904, 0.7402], ["H", "9b", 0.1035, 0.421, 0.0395], ["H", "9b", 0.1108, 0.6694, 0.3856], ["H", "9b", 0.1083, 0.4147, 0.5343], ["H", "9b", 0.1259, 0.0981, 0.6812], ["H", "9b", 0.1424, 0.39, 0.3126], ["H", "9b", 0.1381, 0.3857, 0.679], ["H", "9b", 0.1516, 0.6878, 0.1108], ["H", "9b", 0.1457, 0.0745, 0.2546], ["H", "9b", 0.1601, 0.3325, 0.546], ["Ru", "3a", 0, 0, 0.0067], ["Si", "9b", 0.1512, 0.1146, 0.9067], ["C", "9b", 0.0052, 0.6047, 0.6636], ["C", "9b", 0.0105, 0.8499, 0.747], ["C", "9b", 0.0134, 0.4635, 0.9279], ["C", "9b", 0.0176, 0.5207, 0.826], ["C", "9b", 0.0287, 0.2306, 0.295], ["C", "9b", 0.0919, 0.8718, 0.0982], ["C", "9b", 0.1244, 0.7405, 0.0921], ["C", "9b", 0.1456, 0.0053, 0.2285], ["C", "9b", 0.1636, 0.4013, 0.584]], "relaxed_in": "r²SCAN+rVV10", "starting_structure": "a measured one from the Crystallography Open Database"}, "ground_state": {"method": "r²SCAN+rVV10", "program": "dft", "energy_above_hull_meV_per_atom": 205, "magnetic_order": "none"}, "notes_on_the_results": {"notes": ["Every transition is moved up by 0.95 eV, which makes the least direct gap 3.76 eV, as in HSE06. That is also its band gap.", "The transition across r²SCAN+rVV10's least direct gap, at the zone-boundary point k = (0.5, 0, 0.5), is weak: its Kane energy 2|p|²/m is 0.05 eV, as a mean over polarisations (0.00 across c and 0.14 along c). The first transition at that point whose mean Kane energy is 1 eV or more lies 1.25 eV higher. But absorption is strong just above that gap, so the transition across the least direct gap doesn't describe the edge.", "Up to 11 eV, the mean ε₂, smoothed by 0.1 eV, has 5 peaks, of which the lowest in energy and the most prominent are 1.4 at 3.9 eV, 3.0 at 4.5 eV, 4.1 at 5.0 eV and 4.4 at 6.5 eV.", "Spin–orbit coupling, which is left out, narrows the band gap by 0.06 eV, and may move the onsets by as much."]}, "run_times": {"this_property": ["HSE06 single point with band energies (71 atoms, 3×3×3 k-mesh, bands at 5 k-points): 2.0 min on 32 vCPUs (Intel Xeon).", "r²SCAN+rVV10 single point with independent-particle optics (71 atoms, 3×3×3 k-mesh, 278 bands, k·p interpolation between the k-points): 25 s on 16 vCPUs (AMD EPYC).", "r²SCAN+rVV10 single point with independent-particle optics (71 atoms, 3×3×3 k-mesh, 1 k-point for the optics, 105 empty bands): 45 s on 16 vCPUs (Intel Xeon).", "Together these used 82 vCPU-minutes."]}}